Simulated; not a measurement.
{"material": "amorphous SiO₂/largely crystalline HfO₂ with an oxide layer of 75% Rb and 25% Ta", "family": "dipole layers between amorphous silica and largely crystalline hafnia", "design": {"dopant": "Ta", "codopant": "Rb", "share": 75}, "added_cations_1e14_per_cm2": {"Rb": 5.44, "Ta": 1.81}, "method": "Learned potentials made this structure. NEP89 quenched the two films, and PET-MAD relaxed them, and then, with every mass set to 25 u, melted the middle of the stack at 5000 K, held it at 3200 K for 4.5 ps, cooled it to 1400 K in 9 ps and then to 100 K, and relaxed it. r²SCAN at 500 eV (PAW, Γ point, dipole correction) then relaxed it for up to 12 steps, towards 0.12 eV/Å. Atoms tagged 0 stayed where the potentials put them, and those tagged 2 moved as one body. The undoped stacks' and crystalline oxides' values were calculated beforehand in the DFT code, with the same PAW files. A threshold shift is the vacuum step of a blank, which is the same stack with a layer of HfO₂, less this stack's.", "check_against_measurements": "This method missed its check: for six elements, differences between mean shifts were 0.32 V off, where 0.25 was allowed and predicting no change gives 0.44. That supports a large change's direction, and not its size. The other quantities are unchecked. No measured shift was compared for Rb.", "limits": "There is no silicon channel, gate metal or fixed charge, and the layer was put at the interface by hand. The potentials have no explicit long-range electrostatics. PET-MAD's energies favour large dipoles more than r²SCAN's do, so it probably exaggerates differences between layers. The slab's free faces can set its gap. The melt's height is fixed by an assumed volume for each oxide, which the added thickness mostly repeats.", "note": "This is one small glass. Its step scatters from glass to glass by 0.6 to 1.2 V, depending on the layer, so only the mean of many is a prediction. A state's shares are as the DFT code divides it among the atoms, and another division would give other shares.", "zero_of_the_shifts": "The blank only adds HfO₂ to HfO₂, which should shift nothing, yet its vacuum step lies 0.26 ± 0.05 V from that of the stack with no layer, for an unknown cause. So the zero of these shifts is unsure by about that much, and those from the blank were mostly more negative than the measured ones.", "threshold_shift_of_all_cells_V": {"mean": -1.514, "standard_error": 0.102, "cells": 122, "mean_from_the_stack_with_no_layer": -1.242}, "r2SCAN": {"vacuum_step_hafnia_less_silica_eV": -0.464, "slab_gap_eV": 3.366, "highest_filled_state_shares": {"Si": 0.06, "O": 0.93, "Hf": 0.0, "Ta": 0.0, "Rb": 0.01}, "lowest_empty_state_shares": {"Si": 0.34, "O": 0.57, "Hf": 0.01, "Ta": 0.0, "Rb": 0.08}, "threshold_shift_V": -0.909, "largest_force_left_eV_per_angstrom": 0.107, "dopants": {"Rb": {"effective_coordination_number": 5.89, "oxygen_bond_angstrom": 2.985, "share_of_its_oxygens_on_Si": 0.71, "share_of_its_oxygens_on_Hf": 0.32}, "Ta": {"effective_coordination_number": 4.03, "oxygen_bond_angstrom": 1.891, "share_of_its_oxygens_on_Si": 0.2, "share_of_its_oxygens_on_Hf": 0.7}}, "Si_O_Si_bridges": 43, "oxygens_on_one_Si": 9, "O_O_bonds": 0}, "structure_from_the_learned_potentials": {"cell_angstrom": [10.5, 10.5, 29.0], "elements": "Si Si Si O Si O Si O O O O Si Si Si Si O O Si O Si Si O O Si O Si O O Si O O Si O Si O Si Si O Si Si Si O O O O O O O O Si O O O O Si O O O O O O O O O O O O O O O O O O Hf Hf O O O O O O O O O Hf O O O O O O O O Hf O O O Hf O Hf O O Hf O Hf Hf Hf O O O Hf O O Hf Hf O O Hf O O Hf Hf O O O Hf Hf O O Hf Hf O Hf O O O O Hf Hf O O Hf O O O Ta O O Rb O Rb Ta O O O O Rb Rb Rb Rb", "tags": "1011110001110111010111011010011010000100011100000101010010010000010101112111121121112221222121112212112211222222221122221121211112112121121212211111111111111111", "positions_angstrom": [[1.468, 8.235, 12.69], [4.583, 10.281, 5.961], [4.477, 6.168, 10.456], [0.467, 0.405, 10.825], [8.741, 8.704, 12.925], [8.242, 4.02, 9.916], [7.96, 3.932, 8.347], [3.571, 0.845, 5.204], [2.392, 4.998, 7.466], [8.697, 5.601, 15.22], [5.737, 6.684, 9.527], [6.526, 6.652, 12.445], [2.43, 1.911, 5.72], [1.73, 10.063, 10.161], [3.192, 3.578, 11.497], [2.935, 0.485, 9.633], [4.439, 0.126, 7.564], [0.741, 5.316, 12.275], [9.932, 1.533, 7.22], [8.587, 4.438, 11.471], [9.47, 10.287, 10.706], [1.674, 6.632, 12.329], [4.771, 2.489, 8.742], [10.132, 4.763, 15.2], [4.296, 4.61, 10.951], [3.667, 1.329, 8.366], [3.18, 6.476, 9.566], [2.744, 3.464, 5.292], [8.448, 7.494, 6.518], [8.662, 10.19, 12.123], [2.109, 9.024, 11.354], [3.612, 7.319, 6.248], [0.417, 4.803, 13.77], [7.721, 10.218, 5.78], [0.664, 5.128, 5.6], [2.115, 6.365, 8.297], [6.062, 6.389, 7.987], [8.843, 3.167, 12.327], [2.249, 4.91, 5.841], [8.604, 1.15, 8.073], [9.87, 1.815, 5.616], [1.708, 4.169, 11.556], [9.483, 8.741, 10.136], [7.564, 7.878, 12.114], [9.361, 3.34, 5.278], [0.924, 1.578, 5.151], [7.606, 2.42, 7.888], [9.434, 7.773, 7.796], [8.337, 8.736, 5.478], [10.449, 8.088, 8.979], [4.711, 6.505, 7.127], [3.55, 2.224, 12.106], [7.852, 10.403, 7.392], [10.311, 8.351, 12.73], [9.651, 4.77, 6.022], [9.295, 4.494, 7.595], [0.722, 6.656, 9.08], [6.132, 10.405, 5.435], [3.072, 6.178, 5.192], [7.209, 5.299, 11.9], [4.128, 8.732, 5.662], [7.008, 7.414, 7.212], [8.808, 6.131, 5.688], [6.715, 4.896, 7.976], [2.352, 7.602, 7.258], [1.788, 6.875, 18.142], [8.712, 0.802, 5.036], [1.08, 9.264, 8.88], [2.51, 1.845, 7.348], [8.682, 0.746, 9.648], [5.008, 6.926, 11.802], [9.865, 5.5, 11.454], [8.674, 1.708, 23.89], [0.592, 5.342, 18.358], [8.662, 0.074, 19.724], [9.48, 6.58, 18.066], [6.93, 10.216, 18.613], [8.644, 3.459, 21.936], [4.319, 10.357, 18.298], [9.892, 3.46, 18.3], [0.989, 8.694, 23.964], [4.561, 8.689, 20.289], [6.202, 6.663, 14.023], [1.993, 5.207, 20.048], [4.798, 5.196, 22.42], [8.677, 8.7, 23.9], [8.641, 10.447, 21.944], [7.307, 4.973, 19.742], [5.918, 3.45, 22.124], [3.428, 1.701, 23.902], [8.647, 6.958, 21.934], [4.609, 1.75, 20.204], [0.674, 6.953, 22.134], [3.177, 3.579, 19.842], [7.207, 2.951, 17.695], [9.833, 5.194, 20.287], [3.43, 8.691, 23.89], [7.388, 6.949, 23.516], [2.07, 1.633, 19.721], [10.054, 5.204, 22.421], [6.817, 7.291, 18.993], [9.444, 3.304, 15.52], [7.382, 3.454, 23.516], [3.395, 6.93, 21.942], [8.593, 6.828, 19.779], [3.151, 10.383, 19.92], [10.054, 8.699, 22.433], [3.388, 10.453, 21.945], [3.389, 3.441, 21.936], [3.428, 5.187, 23.896], [10.054, 1.702, 22.428], [0.987, 1.702, 23.958], [0.984, 5.202, 23.954], [7.385, 10.451, 23.524], [5.544, 8.705, 18.334], [6.568, 5.468, 16.671], [0.666, 3.452, 22.138], [2.139, 10.448, 23.533], [6.238, 8.697, 23.948], [0.667, 10.449, 22.15], [8.533, 3.389, 19.793], [2.944, 7.066, 19.75], [6.233, 5.2, 23.945], [3.143, 3.535, 15.19], [8.674, 5.208, 23.887], [5.724, 5.419, 18.61], [5.804, 1.51, 18.529], [6.623, 3.133, 14.796], [7.353, 1.767, 19.947], [2.137, 6.944, 23.527], [7.28, 7.164, 15.552], [1.978, 8.854, 19.863], [4.797, 1.701, 22.426], [9.853, 0.305, 18.147], [6.235, 1.707, 23.949], [9.898, 1.72, 20.3], [9.33, 8.703, 20.215], [4.806, 8.695, 22.423], [0.591, 1.844, 18.349], [5.913, 10.451, 22.139], [8.37, 8.576, 14.487], [2.138, 3.448, 23.525], [5.92, 6.946, 22.125], [4.553, 5.178, 20.298], [2.138, 8.692, 14.03], [7.603, 3.838, 16.041], [1.999, 3.609, 18.071], [4.384, 6.932, 18.247], [6.317, 2.296, 11.564], [4.855, 1.682, 16.676], [0.416, 1.814, 13.518], [3.264, 2.697, 16.733], [1.854, 1.38, 16.769], [6.027, 8.388, 16.412], [0.659, 5.259, 16.292], [4.521, 3.667, 18.231], [0.466, 8.734, 16.623], [3.23, 6.353, 15.421], [4.239, 10.495, 14.489], [6.049, 9.574, 9.694]]}, "structure_after_r2SCAN": {"cell_angstrom": [10.5, 10.5, 29.0], "elements": "Si Si Si O Si O Si O O O O Si Si Si Si O O Si O Si Si O O Si O Si O O Si O O Si O Si O Si Si O Si Si Si O O O O O O O O Si O O O O Si O O O O O O O O O O O O O O O O O O Hf Hf O O O O O O O O O Hf O O O O O O O O Hf O O O Hf O Hf O O Hf O Hf Hf Hf O O O Hf O O Hf Hf O O Hf O O Hf Hf O O O Hf Hf O O Hf Hf O Hf O O O O Hf Hf O O Hf O O O Ta O O Rb O Rb Ta O O O O Rb Rb Rb Rb", "tags": "1011110001110111010111011010011010000100011100000101010010010000010101112111121121112221222121112212112211222222221122221121211112112121121212211111111111111111", "positions_angstrom": [[1.521, 8.241, 12.607], [4.583, 10.281, 5.961], [4.512, 6.188, 10.454], [0.507, 0.429, 10.789], [8.822, 8.74, 12.86], [8.261, 4.028, 9.908], [7.96, 3.932, 8.347], [3.571, 0.845, 5.204], [2.392, 4.998, 7.466], [8.874, 5.752, 15.091], [5.751, 6.728, 9.516], [6.602, 6.693, 12.43], [2.43, 1.911, 5.72], [1.743, 10.071, 10.113], [3.276, 3.559, 11.365], [2.951, 0.49, 9.614], [4.439, 0.126, 7.564], [0.847, 5.325, 12.151], [9.932, 1.533, 7.22], [8.655, 4.463, 11.436], [9.508, 10.323, 10.68], [1.764, 6.653, 12.23], [4.771, 2.489, 8.742], [10.31, 4.918, 15.091], [4.394, 4.622, 10.92], [3.667, 1.329, 8.366], [3.198, 6.469, 9.561], [2.744, 3.464, 5.292], [8.448, 7.494, 6.518], [8.726, 10.239, 12.107], [2.146, 9.015, 11.268], [3.612, 7.319, 6.248], [0.567, 4.82, 13.656], [7.721, 10.218, 5.78], [0.664, 5.128, 5.6], [2.115, 6.365, 8.297], [6.062, 6.389, 7.987], [8.95, 3.208, 12.306], [2.249, 4.91, 5.841], [8.604, 1.15, 8.073], [9.87, 1.815, 5.616], [1.802, 4.192, 11.406], [9.505, 8.782, 10.108], [7.622, 7.93, 12.068], [9.361, 3.34, 5.278], [0.924, 1.578, 5.151], [7.606, 2.42, 7.888], [9.434, 7.773, 7.796], [8.337, 8.736, 5.478], [10.46, 8.115, 8.958], [4.711, 6.505, 7.127], [3.58, 2.225, 12.044], [7.852, 10.403, 7.392], [10.368, 8.335, 12.623], [9.651, 4.77, 6.022], [9.295, 4.494, 7.595], [0.733, 6.682, 9.083], [6.132, 10.405, 5.435], [3.072, 6.178, 5.192], [7.3, 5.34, 11.905], [4.128, 8.732, 5.662], [7.008, 7.414, 7.212], [8.808, 6.131, 5.688], [6.715, 4.896, 7.976], [2.352, 7.602, 7.258], [1.966, 7.152, 18.004], [8.712, 0.802, 5.036], [1.08, 9.298, 8.822], [2.51, 1.845, 7.348], [8.706, 0.773, 9.641], [5.072, 6.933, 11.803], [9.944, 5.508, 11.373], [8.884, 1.985, 23.739], [0.779, 5.609, 18.218], [8.88, 0.344, 19.569], [9.646, 6.837, 17.896], [7.14, 10.462, 18.475], [8.854, 3.736, 21.785], [4.515, 10.601, 18.132], [10.086, 3.739, 18.159], [1.2, 8.971, 23.813], [4.77, 8.969, 20.138], [6.328, 6.754, 14.014], [2.191, 5.468, 19.897], [5.008, 5.473, 22.269], [8.888, 8.978, 23.749], [8.851, 10.725, 21.793], [7.516, 5.235, 19.611], [6.128, 3.727, 21.973], [3.638, 1.978, 23.751], [8.857, 7.236, 21.783], [4.806, 2.011, 20.052], [0.884, 7.23, 21.984], [3.373, 3.846, 19.694], [7.427, 3.148, 17.602], [10.045, 5.48, 20.126], [3.64, 8.969, 23.739], [7.598, 7.227, 23.365], [2.278, 1.894, 19.527], [10.264, 5.482, 22.27], [7.024, 7.547, 18.838], [9.647, 3.459, 15.459], [7.593, 3.731, 23.365], [3.605, 7.207, 21.791], [8.797, 7.097, 19.632], [3.354, 10.651, 19.773], [10.264, 8.976, 22.282], [3.599, 10.73, 21.794], [3.6, 3.718, 21.785], [3.638, 5.464, 23.745], [10.265, 1.979, 22.277], [1.197, 1.98, 23.807], [1.195, 5.479, 23.803], [7.596, 10.729, 23.373], [5.743, 8.959, 18.213], [6.778, 5.637, 16.597], [0.876, 3.729, 21.987], [2.349, 10.725, 23.382], [6.449, 8.974, 23.797], [0.878, 10.726, 21.999], [8.731, 3.644, 19.66], [3.129, 7.332, 19.615], [6.443, 5.478, 23.794], [3.413, 3.837, 15.032], [8.885, 5.486, 23.736], [5.917, 5.691, 18.512], [6.014, 1.741, 18.409], [6.804, 3.306, 14.732], [7.557, 2.014, 19.834], [2.348, 7.221, 23.376], [7.429, 7.315, 15.509], [2.182, 9.129, 19.732], [5.008, 1.978, 22.275], [10.04, 0.594, 17.966], [6.446, 1.984, 23.798], [10.115, 1.994, 20.133], [9.535, 8.974, 20.046], [5.016, 8.973, 22.272], [0.786, 2.122, 18.164], [6.123, 10.728, 21.988], [8.501, 8.688, 14.429], [2.348, 3.725, 23.374], [6.13, 7.223, 21.974], [4.749, 5.442, 20.164], [2.167, 8.741, 13.944], [7.813, 4.014, 15.949], [2.203, 3.888, 17.908], [4.572, 7.193, 18.128], [6.415, 2.297, 12.268], [5.05, 1.954, 16.557], [0.568, 1.882, 13.475], [3.479, 2.992, 16.575], [2.054, 1.674, 16.565], [6.162, 8.591, 16.278], [0.84, 5.486, 16.145], [4.716, 3.953, 18.087], [0.55, 8.938, 16.472], [3.417, 6.581, 15.327], [4.237, 10.39, 14.803], [6.017, 9.684, 9.777]]}, "run_times": ["melt and quench of 2 cells with the learned potential PET-MAD, 64 runs (160 atoms): 2,483 to 6,581 s each on 4 vCPUs (AMD EPYC, Intel Xeon).", "r²SCAN relaxation, 122 runs (160 atoms): 119 to 1,539 s each on 16 vCPUs (AMD EPYC, Intel Xeon).", "HSE06 single point, 3 runs (160 atoms): 380 to 467 s each on 16 vCPUs (AMD EPYC)."]}